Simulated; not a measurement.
{"formula": "MnBrCl2", "space_group": "C2/m", "property": "altermagnetism and spin splitting", "method": {"name": "r²SCAN+U+rVV10 (U = 1.7 eV on Mn)", "program": "dft", "known_error": "Its classing of a given order agreed with a second analysis for all 137 antiferromagnets in our tests, so it is as sure as the calculated order and structure."}, "notes": ["The remaining notes are on the crystal's structure and ground state.", "In our tests on five chlorides and bromides, the gap in r²SCAN with a U was up to 1.5 eV too narrow.", "r²SCAN+U+rVV10 can choose the wrong magnetic order, or give one to a crystal that really has none."], "values": {"is_altermagnet": false, "largest_spin_moment_within_a_sphere_μB": 3.79}, "structure": {"cell": {"a": 6.398, "b": 10.441, "c": 6.03, "beta": 97.39}, "sites": [["Mn", "4g", 0, 0.1746, 0], ["Br", "4i", 0.1615, 0, 0.2461], ["Cl", "8j", 0.178, 0.3233, 0.228]], "relaxed_in": "r²SCAN+U+rVV10 (U = 1.7 eV on Mn)", "starting_structure": "a calculated one, made by putting other elements into a structure from the Materials Project or the Crystallography Open Database and relaxing it with the learned potential PET-OMat"}, "ground_state": {"method": "r²SCAN+U+rVV10", "program": "dft", "energy_above_hull_meV_per_atom": 99, "magnetic_order": "antiferromagnetic"}, "notes_on_the_results": {"notes": ["In the calculated order, spins are opposed in all of the Mn–Mn pairs at 3.57 Å and in all at 3.65 Å. The real crystal's pattern can be another.", "It isn't an altermagnet, since an inversion takes one spin's atoms to the other's, which makes the two spins' bands the same at every k-point. None of the orders that were searched is one."]}}